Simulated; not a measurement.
{"formula": "Ag2MgSnS4", "space_group": "I-4", "property": "surface energy and band edges", "of": {"face": "(1 0 1)", "terminations": ["half a plane of Ag, with S at 0.75 Å and Mg at 1.29 Å beneath it as cut", "half a plane of Ag, with S at 0.67 Å beneath it as cut"]}, "method": {"name": "r²SCAN on a slab", "program": "dft"}, "notes": ["The cut leaves half of one plane on each side, and a face that ends in a whole plane can have very different values.", "The cut breaks 8.1 Ag–S (2.55 to 2.57 Å) and 2.7 Mg–S (2.45 Å) bonds per nm², for the two new faces together.", "The slab's two sides differ, so its energy and stress are their means, and any pair of numbers is in the order of the terminations.", "The slab is bare and stoichiometric. A learned potential (PET-OMat) chose its cut.", "The values leave out spin–orbit coupling.", "The remaining notes are on the crystal's structure and ground state.", "r²SCAN puts Cu's and Ag's filled d levels too high, so such a compound's gap is typically 0.6 to 1.1 eV too narrow, and can close."], "caution": "Some of these results are doubtful; see the notes after them.", "structure": {"cell": {"a": 5.84, "c": 11.214}, "sites": [["Ag", "2a", 0, 0, 0], ["Ag", "2c", 0, 0.5, 0.25], ["Mg", "2b", 0, 0, 0.5], ["Sn", "2d", 0, 0.5, 0.75], ["S", "8g", 0.2306, 0.254, 0.6254]], "relaxed_in": "r²SCAN", "starting_structure": "a calculated one from the Alexandria database", "slab": {"atoms": 64, "thickness_A": 20.7, "surface_cell": {"a": 6.96, "b": 10.8, "gamma": 101.0}}}, "values": {"mean_surface_energy_J_per_m2": null, "ionisation_energy_eV": null, "electron_affinity_eV": null}, "ground_state": {"method": "r²SCAN", "program": "dft", "energy_above_hull_meV_per_atom": 5, "magnetic_order": "none"}, "notes_on_the_results": {"notes": ["As cut, the slab has an electric field inside, from a polar cut or from charge that passes between its sides, and it wasn't relaxed. Another termination of this face needn't have one. Such a field tilts a slab's levels, and makes its energy depend on its thickness. So its figures are unreliable, and none is given as a value."], "on_the_method": {"known_error": "None applies, since it gives no value."}}, "run_times": {"this_property": ["The learned potential PET-OMat, first guess at the structure, which DFT may not use (8 atoms): 7 s on 4 vCPUs (AMD EPYC).", "The learned potential PET-OMat, screening and relaxations of candidate slabs, 4 runs (at most 128 atoms): from 73 s (1 face) to 4.6 min (14 faces) on 16 vCPUs (AMD EPYC), summing to 8.8 min.", "r²SCAN single point, 23 runs: from 14 s (32 atoms, 6 k-points, cell with vacuum) to 2.8 min (64 atoms, 40 k-points, cell with vacuum) on 16 vCPUs (AMD EPYC), summing to 22 min.", "r²SCAN single point, 7 runs: from 7 s (8 atoms, 54 k-points) to 26 s (8 atoms, 220 k-points) on 4 vCPUs (AMD EPYC), summing to 88 s.", "r²SCAN relaxation in a fixed cell, 5 runs (cell with vacuum): from 35 s (48 atoms, 4 k-points, 6 steps) to 93 s (80 atoms, 4 k-points, 9 steps) on 16 vCPUs (AMD EPYC), summing to 4.3 min.", "r²SCAN single point with band energies, 2 runs (cell with vacuum): 94 s (48 atoms, 20 k-points, bands at 20 k-points) and 2.4 min (80 atoms, 6 k-points, bands at 14 k-points) on 16 vCPUs (AMD EPYC).", "r²SCAN single point with band energies, 2 runs (8 atoms, bands at 1 k-point): 6 s (75 k-points) and 6 s (4×4×4 k-mesh) on 4 vCPUs (AMD EPYC).", "HSE06 single point (8 atoms, 75 k-points): 13 s on 16 vCPUs (AMD EPYC).", "HSE06 single point, 2 runs (cell with vacuum): 9.3 min (32 atoms, 6 k-points) and 45 min (48 atoms, 4 k-points) on 16 vCPUs.", "Together these used 25 vCPU-hours.", "These runs were for 7 cuts of its faces together."]}}